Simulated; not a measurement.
{"formula": "RbInHfF6", "space_group": "P-31c", "property": "spin–orbit splittings at the band edges", "method": {"name": "r²SCAN with spin–orbit coupling", "program": "dft", "known_error": "In our tests on 11 semiconductors with no atom heavier than tellurium, r²SCAN's split-off energies were typically 5% under the measured ones (in Carrier and Wei, arXiv:cond-mat/0403409), while its gaps are usually too narrow, and its spin splittings have had only one test against measurement (Sakano et al., arXiv:1205.3005)."}, "notes": ["The bands, and so the gap, were made self-consistent with spin–orbit coupling, with no atom moved.", "The crystal has an inversion, which with time reversal keeps every level twofold, so no band's spins are split.", "The remaining notes are on the crystal's structure and ground state.", "The gap of a halide in r²SCAN is typically 25 to 35% too narrow, by our tests."], "values": {"r²SCAN_gap_without_the_coupling_eV": 2.63, "r²SCAN_gap_with_the_coupling_eV": 2.62, "valence_top_at": "Γ", "conduction_bottom_at": "Γ", "valence_spin_splitting_meV": 0, "valence_spin_splitting_coefficient_α_eV_Å": 0, "conduction_spin_splitting_meV": 0, "conduction_spin_splitting_coefficient_α_eV_Å": 0}, "structure": {"cell": {"a": 6.835, "c": 8.112}, "sites": [["Rb", "2c", "1/3", "2/3", 0.25], ["In", "2b", 0, 0, 0], ["Hf", "2d", "2/3", "1/3", 0.25], ["F", "12i", 0.098, 0.4173, 0.6112]], "relaxed_in": "r²SCAN", "starting_structure": "a calculated one from the Alexandria database"}, "ground_state": {"method": "r²SCAN", "program": "dft", "energy_above_hull_meV_per_atom": 71, "magnetic_order": "none"}, "notes_on_the_results": {"notes": ["Without the coupling, neither edge is a threefold level that lies clear of the other bands, so no split-off energy is given."]}, "run_times": {"this_property": ["r²SCAN+SOC single point with band energies (18 atoms, 48 k-points, with a search for the band edges over many further k-points): 17 s on 16 vCPUs (Intel Xeon)."]}}